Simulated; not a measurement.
{"formula": "CaO2", "space_group": "Immm", "property": "lattice thermal conductivity", "of": {"temperature_K": 600}, "method": {"name": "the phonons' Boltzmann equation with three-phonon, four-phonon and isotope scattering, and wave-like tunnelling between branches, on forces from r²SCAN", "program": "The DFT code, phono3py 4.13 and FourPhonon 1.3, with our own scripts for the force constants", "known_error": "In our tests near 300 K, some in PBEsol, crystals that were too anharmonic for this method or had imaginary modes came out at 0.3 to 4 times the measured value."}, "notes": ["Wavevectors q are in the reciprocal axes of the conventional cell.", "The remaining notes are on the crystal's structure and ground state.", "The gap in r²SCAN is typically 20 to 30% too narrow, by our tests."], "caution": "Some of these results are doubtful; see the notes after them.", "values": {"conductivity_W_per_m_K": null}, "structure": {"cell": {"a": 3.995, "b": 4.177, "c": 4.564}, "sites": [["Ca", "2a", 0, 0, 0], ["O", "4h", 0, 0.1785, 0.5]], "relaxed_in": "r²SCAN", "starting_structure": "a calculated one from the Alexandria database"}, "ground_state": {"method": "r²SCAN", "program": "dft", "energy_above_hull_meV_per_atom": 21, "magnetic_order": "none"}, "notes_on_the_results": {"notes": ["The conductivity isn't settled, since in displacements as large as thermal motion's at 600 K the cubic forces are 32.2% of the harmonic ones, and we trust force constants of the lattice at rest only up to 30%. Its phonons' widths are on average 7.5% of their frequencies. The fitted force constants give no imaginary phonon.", "The solution itself came to 5.12 W/(m K), as a mean over directions. That and the figures below may be far off, and count as no values. In our tests, crystals that were too anharmonic mostly came out at 0.4 to 0.9 times their measured conductivities, but CuI at 4 times. The force constants were fitted to the forces in 114 randomly displaced supercells, with Born charges found by perturbation theory with r²SCAN.", "By direction, the solution came to 4.61 W/(m K) along a, 4.25 along b and 6.49 along c.", "The heat capacity is 3.05 MJ/(m³ K). In displacements as large as classical thermal motion's, the cubic forces are 32% of the harmonic ones. The strongest bonds set that figure, which says little of a loosely held atom. Over all the modes, most of which carry little heat, the phonons' widths are on average 7.5% of their frequencies, and would be 3.3% without four-phonon scattering. Four-phonon collisions make 31% of the scattering of those that carry the heat.", "Half of the heat is carried by phonons below 128 cm⁻¹, and nine tenths below 272, in a spectrum that reaches 900 and whose widest gap runs from 517 to 897. Half is carried by free paths of over 5.1 nm, in modes that hold 2.8% of the heat capacity. Half is carried by phonons that are faster than 4.0 km/s, and half by those that live longer than 1.1 ps. These medians follow whichever modes still carry the heat, so more scattering can raise them.", "By frequency, in steps of 50 cm⁻¹ from zero, the shares of the heat are 21, 20, 18, 16, 11, 8 and 3%, with 3% above 350. By branch, counted from the lowest at each wavevector, the first 6 carry 22, 36, 26, 5, 4 and 3%, and the other 3 together 4%.", "These are the 8 modes with the largest shares of the heat on this mesh of 5,850 wavevectors, each with its number of equivalent wavevectors, its frequency, speed and lifetime, and their joint share: branch 2 at q = (1/15, 0, 0), ×2, 27 cm⁻¹, 4.8 km/s, 150 ps, 5.1%; branch 2 at q = (0, 0, 1/13), ×2, 27 cm⁻¹, 4.8 km/s, 130 ps, 4.5%; branch 2 at q = (1/15, 1/15, 0), ×4, 32 cm⁻¹, 4.3 km/s, 31 ps, 1.5%; branch 3 at q = (1/15, 1/15, 1/13), ×8, 69 cm⁻¹, 7.7 km/s, 4.9 ps, 1.3%; branch 3 at q = (1/15, 0, 1/13), ×4, 65 cm⁻¹, 8.3 km/s, 6.7 ps, 1.2%; branch 1 at q = (1/15, 1/15, 0), ×4, 27 cm⁻¹, 3.5 km/s, 33 ps, 1.0%; branch 3 at q = (0, 1/15, 0), ×2, 37 cm⁻¹, 7.0 km/s, 12 ps, 0.8%; branch 1 at q = (1/15, 1/15, 1/13), ×8, 34 cm⁻¹, 3.8 km/s, 12 ps, 0.8%. The modes nearest Γ also stand for the longer waves that the mesh misses, so their shares, and those of the lowest frequencies, depend on the mesh. The four-phonon rates are sampled at random, so the lifetime and share of a mode that is scattered mostly that way can be far off.", "It would be the same with one isotope of each element, and 1% lower by relaxation times, which treat every collision as resisting the flow. Tunnelling between modes gives 9% of it, or 0.45 W/(m K), which is left out of the shares of the heat above. Our own correction for the longest sound waves, which phono3py's mesh samples poorly, gives 8% of the conductivity. In grains of 100 nm, whose walls scatter every phonon, it is 4.21 W/(m K), or 82% as much. That includes 0.45 W/(m K) of tunnelling, which was calculated again with the walls' scattering added to the modes' widths. Of the heat in those grains, tunnelling aside, half is carried below 151 cm⁻¹ and nine tenths below 283, and the lowest three branches carry 80%. With tunnelling, the conductivity within such a grain is 3.42 W/(m K) along a, 3.85 along b and 5.36 along c. Tunnelling isn't calculated again for the mean value with one isotope of each element, but is held at 0.45 W/(m K). No value is given without four-phonon scattering, since it came out over three times as high or unphysical, as can happen where a mode has almost no three-phonon decay on the mesh.", "By the fitted force constants, the lowest optical mode at Γ is 231 cm⁻¹, moving the atoms mostly along b, with 56% of its kinetic energy on O and 44% on Ca; and the lowest mode of the waves that double the cell, at q = (1/2, 1/2, 0), is 117 cm⁻¹, with 67% of its kinetic energy on Ca and 33% on O. A mode can be low because its atoms are heavy, so these shares needn't show which atom is held most loosely.", "At 600 K its phonons are strongly damped. Heat then also shifts their frequencies, which is left out, and can change the value by a third or more. The widths and the four-phonon share may be too high, and the conductivity too low, since the crystal has stiff bonds, with phonons up to 900 cm⁻¹, and where such bonds swing, as in a molecular ion, this method can overstate four-phonon scattering.", "A separate calculation of its harmonic spectrum, by frozen waves, found no imaginary mode at its own wavevectors.", "The remaining notes are on the crystal's structure and ground state.", "The crystal lies 21 meV per atom above another structure of this formula, one from OQMD in space group C2/c."]}, "run_times": {"this_property": ["Drawing of randomly displaced supercells: 1 s on 4 vCPUs (AMD EPYC).", "r²SCAN single point, 118 runs: from 5 s (18 atoms, 12 k-points) to 13 s (30 atoms, 18 k-points) on 4 vCPUs (AMD EPYC), summing to 17 min.", "r²SCAN DFPT permittivity and Born charges with their ground state (3 atoms, 6×6×6 k-mesh, further k-points of its own for the field's response): 12 s on 4 vCPUs (AMD EPYC).", "phono3py and FourPhonon, phonon Boltzmann transport with three-phonon scattering and randomly sampled four-phonon processes, after a fit of force constants to given forces (3 atoms, 5,850 three-phonon q-points): 7.1 min on 16 vCPUs (Intel Xeon).", "Together these used 3.0 vCPU-hours."]}}